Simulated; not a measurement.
{"formula": "CeRh3", "space_group": "Pm-3m", "property": "relaxed structure and ground state", "method": {"name": "B3LYP", "program": "dft", "in_general": "The crystal is relaxed with density functional theory in a plane-wave PAW code, using B3LYP, a hybrid functional that was fitted to molecules, with a fifth of exact exchange, with spin. DFT starts from a learned potential's guess (PET-MAD or PET-OMat) where that lies near the starting structure, and from the starting structure too where the guess goes far. A few collinear magnetic orders are tried wherever a moment survives, and the relaxation keeps the starting symmetry unless such an order lowers it. All this is at 0 K, for perfectly ordered crystals, without zero-point energy, spin–orbit coupling, a Hubbard U or long-range dispersion forces. Here r²SCAN relaxes each crystal first and searches its magnetic orders. B3LYP then relaxes it again on a coarser k-mesh, and its energy is corrected to the usual mesh by the change that r²SCAN shows between the two. In HSE06, where we tested it, that leaves an error of about 2 meV per atom in an insulator, and up to 20 in a metal. Where both functionals give a crystal no moments and a gap of over 0.15 eV, and r²SCAN shows that the coarser mesh displaces its structure, that is corrected in the same way.", "caveats": ["Elemental Ce has several states of the f electrons in B3LYP, and we haven't checked that the lowest is found. So a formation energy is less sure than usual."]}, "notes": ["Ce's 4f electrons are in the valence. Functionals often place such levels poorly, and we haven't tested B3LYP on them.", "B3LYP began from r²SCAN's result, and ran on a coarser k-mesh. Its energy is corrected to the usual mesh by the change that r²SCAN shows between the two, which in a metal leaves it uncertain by 5 to 20 meV per atom.", "Elemental Ce has several states of the f electrons in B3LYP, and we haven't checked that the lowest is found. So a formation energy is less sure than usual."], "structure": {"cell": {"a": 4.083}, "sites": [["Ce", "1a", 0, 0, 0], ["Rh", "3c", 0, 0.5, 0.5]], "relaxed_in": "B3LYP", "starting_structure": "a measured one from the Crystallography Open Database", "before_relaxation": {"space_group": "Pm-3m", "cell": {"a": 4.023}, "sites": [["Ce", "1a", 0, 0, 0], ["Rh", "3c", 0, 0.5, 0.5]]}}, "values": {"volume_Å3_per_atom": 17.02, "density_g_per_cm3": 10.95, "formation_energy_eV_per_atom": -0.733, "band_gap_eV": 0.0, "magnetic_order": "ferromagnetic", "net_spin_moment_μB_per_formula_unit": 0.16, "largest_atomic_spin_moment_μB": 0.06}, "measured": ["Measured at an unlisted temperature: a = 4.023 Å (Harris et al., Journal of the Less-Common Metals 29, 299, 1972; COD 1524497). The relaxed volume is 4.5% larger."], "notes_on_the_results": {"notes": ["Relaxed CeRh₃: space group Pm-3m, 4 atoms in the primitive cell, 17.02 Å³ per atom, 10.95 g/cm³", "Neighbours: Ce has 12 Rh at 2.89 Å [cuboctahedron]. Rh has 4 Ce at 2.89 Å and 8 Rh at 2.89 Å [cuboctahedron].", "Formation energy: −0.733 eV per atom, from double hcp Ce (space group P6_3/mmc, ferromagnetic in the lowest state that our search found in B3LYP; B3LYP puts this form 18 meV per atom lower than fcc Ce) and fcc Rh (space group Fm-3m).", "Magnetism: ferromagnetic, with a net moment of 0.16 μB per formula unit (μ₀M = 0.028 T). The moments within atomic spheres, whose radii are about 0.4 of each atom's shortest bond and so grow with it, are Rh 0.06 μB. r²SCAN gives smaller moments or none. These came from a start with parallel high spins in B3LYP, which ended 2 meV per atom below its run from r²SCAN's state, before any atom moved. Opposed spins of that size weren't tried, so they may lie lower.", "r²SCAN had relaxed the crystal to 16.38 Å³ per atom.", "Band gap (B3LYP): none, so it is a metal."]}, "run_times": {"this_calculation": ["r²SCAN single point, 16 runs: from 8 s (4 atoms, 500 k-points, light settings) to 1.7 min (4 atoms, 3,456 k-points, spin-polarised) on 4 vCPUs (Intel Xeon), summing to 10 min.", "r²SCAN relaxation, 3 runs (4 atoms): from 54 s (3,456 k-points, 2 steps) to 70 s (9×9×9 k-mesh, spin-polarised, 4 steps) on 4 vCPUs (Intel Xeon), summing to 3.2 min.", "B3LYP single point, 3 runs (4 atoms, 500 k-points): from 87 s to 3.6 min (spin-polarised) on 16 vCPUs, summing to 7.0 min.", "PBEsol+U single point (4 atoms, 54 k-points, spin-polarised): 5 s on 4 vCPUs (Intel Xeon).", "B3LYP relaxation, 2 runs (4 atoms, 500 k-points, 5 steps): 3.0 min and 3.6 min (spin-polarised) on 16 vCPUs (AMD EPYC).", "Together these used 4.5 vCPU-hours."]}}